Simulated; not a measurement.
{"formula": "CeAuSb2", "space_group": "P4/nmm", "property": "electric field gradients and quadrupole couplings", "method": {"name": "r²SCAN+rVV10", "program": "dft", "known_error": "These runs use the DFT code's usual PAW data, as the ground state did."}, "notes": ["The gradients are for atoms at rest. Vzz is the tensor's principal value of largest size. A coupling is the size of eQVzz/h, for the isotope's tabulated quadrupole moment Q (Stone, IAEA, INDC(NDS)-0833, 2021). A site's number counts its element's sites in the structure's order.", "Spin–orbit coupling is left out, which can move the gradients at and beside Ce, Au and Sb. In our tests it moved some heavy elements' by next to nothing, and Bi's in Bi₂Se₃ by over half.", "The gradients are those of the magnetic state, whose order, uneven filling of the orbitals or slight distortion can give a site a gradient or an asymmetry that the structure's symmetry forbids. Where it makes a site's atoms differ, the largest is given. An NQR line leaves out the hyperfine field of that order, which would split it.", "The remaining notes are on the crystal's structure and ground state.", "r²SCAN leaves the 4f electron of trivalent Ce at the Fermi level, which can make an insulator a metal. A partly filled 4f shell has several states in r²SCAN, and a calculation can end in one that is up to 0.1 eV per atom above the lowest.", "r²SCAN+rVV10 can give a metal moments that are too large, or that the real one lacks, and can choose the wrong order."], "caution": "Some of these results are doubtful; see the notes after them.", "structure": {"origin_choice": 2, "cell": {"a": 4.418, "c": 10.281}, "sites": [["Ce", "2c", 0.25, 0.25, 0.2539], ["Au", "2a", 0.75, 0.25, 0], ["Sb", "2b", 0.75, 0.25, 0.5], ["Sb", "2c", 0.25, 0.25, 0.8237]], "relaxed_in": "r²SCAN+rVV10", "starting_structure": "a calculated one from the Materials Project"}, "values": {"sites": {"Ce": {"Vzz_1e21_V_per_m2": null}, "Au": {"Vzz_1e21_V_per_m2": -4.17, "asymmetry": 0.15, "Vzz_axis": "along c", "isotope": "197Au", "quadrupole_coupling_size_MHz": 55.1, "highest_NQR_line_MHz": 27.7}, "Sb1": {"Vzz_1e21_V_per_m2": -37.8, "asymmetry": 0.0, "isotope": "121Sb", "quadrupole_coupling_size_MHz": 497, "highest_NQR_line_MHz": 149}, "Sb2": {"Vzz_1e21_V_per_m2": 18.9, "asymmetry": 0.16, "isotope": "121Sb", "quadrupole_coupling_size_MHz": 248, "highest_NQR_line_MHz": 74.1}}}, "ground_state": {"method": "r²SCAN+rVV10", "program": "dft", "energy_above_hull_meV_per_atom": 8, "magnetic_order": "antiferromagnetic", "kind_of_order_is_decided_in_this_method": false}, "notes_on_the_results": {"notes": ["In 10²¹ V/m², Vzz comes out as −0.12 (asymmetry 0.77) at Ce. That isn't given as a value, since the f shell may be partly filled, and this calculation can't be relied on for which of its orbitals are filled.", "By Löwdin's projections in the DFT code, Au's d orbitals hold 9.69 electrons, and dxy + dx²−y² − (dxz + dyz)/2 − dz² is +0.04, with z along the axis of Vzz. These counts move charge from anions to cations, so they compare only between sites with like neighbours, and to about 0.03 electron. A positive imbalance makes Vzz more positive, but uneven p orbitals, which aren't counted, often outweigh it.", "The gradient at Au is less sure than the known error says. Those of linear gold(I) were 11 to 38% too small, and those of square-planar gold(III) up to 1.9 mm/s off, most of all where the measured one is near zero.", "At Sb1 and Sb2, a coarser mesh of k-points may change the gradient by up to a quarter, or by 0.04 × 10²¹ V/m² where it is small.", "The remaining notes are on the crystal's structure and ground state.", "The magnetic order is undecided, since the lowest states are too close to rank with confidence.", "A distortion to a lower symmetry strains the crystal by up to 0.3%, which is averaged out in the structure that is given."]}, "run_times": {"this_property": ["r²SCAN+rVV10 single point with electric field gradients, 3 runs (16 atoms, 462 k-points, spin-polarised): 3.8 to 9.4 min each on 16 vCPUs (Intel Xeon), summing to 19 min.", "r²SCAN+rVV10 search for the lowest filling of the orbitals with electric field gradients (16 atoms, 462 k-points, spin-polarised): 19 min on 16 vCPUs (Intel Xeon).", "r²SCAN+rVV10 single point with electric field gradients on a coarser k-mesh as a check (16 atoms, 216 k-points, spin-polarised): 4.2 min on 16 vCPUs (Intel Xeon).", "r²SCAN+rVV10 single point (16 atoms, 216 k-points, spin-polarised): 7.2 min on 16 vCPUs (AMD EPYC).", "Together these used 13 vCPU-hours."]}}